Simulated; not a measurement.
{"formula": "CdZnSeS", "space_group": "R3m", "property": "lattice thermal conductivity", "of": {"temperature_K": 600}, "method": {"name": "the phonons' Boltzmann equation with three-phonon, four-phonon and isotope scattering, and wave-like tunnelling between branches, on forces from r²SCAN", "program": "The DFT code, phono3py 4.13 and FourPhonon 1.3, with our own scripts for the force constants", "known_error": "In our tests near 300 K, some in PBEsol, crystals that were too anharmonic for this method or had imaginary modes came out at 0.3 to 4 times the measured value."}, "notes": ["Cd and Zn are ordered here on sites with like surroundings, over which a real sample may mix them at random. The conductivity is the ordered model's. Scattering by disorder is left out, so the disordered alloy's may be several times lower, above all where it mixes unlike masses.", "Wavevectors q are in the reciprocal axes of the conventional cell.", "The remaining notes are on the crystal's structure and ground state.", "The gap in r²SCAN is typically 20 to 30% too narrow, by our tests."], "caution": "Some of these results are doubtful; see the notes after them.", "structure": {"cell": {"a": 4.045, "c": 20.293}, "sites": [["Cd", "3a", 0, 0, 0], ["Zn", "3a", 0, 0, 0.4908], ["Se", "3a", 0, 0, 0.6111], ["S", "3a", 0, 0, 0.1246]], "relaxed_in": "r²SCAN", "starting_structure": "a calculated one from the Alexandria database"}, "values": {"conductivity_W_per_m_K": null}, "ground_state": {"method": "r²SCAN", "program": "dft", "energy_above_hull_meV_per_atom": 86, "magnetic_order": "none"}, "notes_on_the_results": {"notes": ["The conductivity isn't settled, since in displacements as large as thermal motion's at 600 K the cubic forces are 30.8% of the harmonic ones, and we trust force constants of the lattice at rest only up to 30%. Its phonons' widths are on average 7.6% of their frequencies. The fitted force constants give no imaginary phonon.", "The solution itself came to 2.40 W/(m K), as a mean over directions. That and the figures below may be far off, and count as no values. In our tests, crystals that were too anharmonic mostly came out at 0.4 to 0.9 times their measured conductivities, but CuI at 4 times. The force constants were fitted to the forces in 150 randomly displaced supercells, with Born charges found by perturbation theory with r²SCAN.", "By direction, the solution came to 2.34 W/(m K) in the plane of a and b, and 2.51 along c.", "The heat capacity is 1.70 MJ/(m³ K). In displacements as large as classical thermal motion's, the cubic forces are 31% of the harmonic ones. The strongest bonds set that figure, which says little of a loosely held atom. Over all the modes, most of which carry little heat, the phonons' widths are on average 7.6% of their frequencies. Four-phonon collisions make 33% of the scattering of those that carry the heat.", "Half of the heat is carried by phonons below 30 cm⁻¹, and nine tenths below 88, in a spectrum that reaches 303. Half is carried by free paths of over 50 nm, in modes that hold 0.55% of the heat capacity. Half is carried by phonons that are faster than 2.1 km/s, and half by those that live longer than 23 ps. These medians follow whichever modes still carry the heat, so more scattering can raise them.", "By frequency, in steps of 20 cm⁻¹ from zero, the shares of the heat are 28, 38, 15, 7, 5 and 3%, with 4% above 120. By branch, counted from the lowest at each wavevector, the first 6 carry 25, 33, 22, 4, 14 and 1%, and the other 6 together 1%.", "These are the 8 modes with the largest shares of the heat on this mesh of 3,969 wavevectors, each with its number of equivalent wavevectors, its frequency, speed and lifetime, and their joint share: branch 3 at q = (1/21, 0, 0), ×6, 19 cm⁻¹, 4.2 km/s, 61 ps, 4.9%; branch 1 at q = (1/21, 0, 0), ×6, 9 cm⁻¹, 2.3 km/s, 190 ps, 4.8%; branch 3 at q = (1/21, 0, 1/3), ×6, 30 cm⁻¹, 4.3 km/s, 35 ps, 3.2%; branch 2 at q = (1/21, 0, 0), ×6, 10 cm⁻¹, 2.1 km/s, 150 ps, 3.1%; branch 3 at q = (0, 1/21, 1/3), ×6, 31 cm⁻¹, 4.1 km/s, 32 ps, 2.6%; branch 2 at q = (1/21, 0, 1/3), ×6, 16 cm⁻¹, 2.1 km/s, 120 ps, 2.4%; branch 3 at q = (0, 0, 1/3), ×2, 27 cm⁻¹, 4.9 km/s, 46 ps, 2.4%; branch 2 at q = (1/21, 1/21, 1/3), ×12, 21 cm⁻¹, 2.4 km/s, 56 ps, 2.3%. The modes nearest Γ also stand for the longer waves that the mesh misses, so their shares, and those of the lowest frequencies, depend on the mesh. The four-phonon rates are sampled at random, so the lifetime and share of a mode that is scattered mostly that way can be far off.", "It would be 56% higher without four-phonon scattering, 1% higher with one isotope of each element, and 1% lower by relaxation times, which treat every collision as resisting the flow. Tunnelling between modes gives 5% of it, or 0.13 W/(m K), which is left out of the shares of the heat above. Our own correction for the longest sound waves, which phono3py's mesh samples poorly, gives 12% of the conductivity. In grains of 100 nm, whose walls scatter every phonon, it is 1.54 W/(m K), or 64% as much. Of the heat in those grains, tunnelling aside, half is carried below 41 cm⁻¹ and nine tenths below 103, and the lowest three branches carry 70%. With the bulk crystal's tunnelling, the conductivity within such a grain is 1.59 W/(m K) along a, 1.59 along b and 1.43 along c. Tunnelling isn't calculated again for the mean values without four-phonon scattering, with one isotope of each element and in grains, but is held at 0.13 W/(m K).", "By the fitted force constants, the lowest optical mode at Γ is 46 cm⁻¹, moving the atoms mostly perpendicular to c, with 49% of its kinetic energy on Zn, 24% on Cd and 17% on S; and the lowest mode of the waves that double the cell, at q = (0, 1/2, 1), is 30 cm⁻¹, moving the atoms mostly perpendicular to c, with 66% of its kinetic energy on Cd and 33% on Se. Under 40 cm⁻¹ the fit can be off by tens of cm⁻¹, and can hide a weak instability.", "At 600 K its phonons are strongly damped. Heat then also shifts their frequencies, which is left out, and can change the value by a third or more.", "A separate calculation of its harmonic spectrum, by frozen waves, found no imaginary mode at its own wavevectors."]}, "run_times": {"this_property": ["Drawing of randomly displaced supercells: 1 s on 4 vCPUs (AMD EPYC).", "r²SCAN single point, 20 runs: from 9 s to 45 s (both of those: 32 atoms, 12 k-points) on 16 vCPUs, summing to 6.0 min.", "r²SCAN single point, 134 runs: from 9 s (16 atoms, 2×2×2 k-mesh) to 40 s (24 atoms, 18 k-points) on 4 vCPUs (AMD EPYC), summing to 50 min.", "r²SCAN DFPT permittivity and Born charges with their ground state (4 atoms, 256 k-points, 864-point k-mesh for the density and further k-points of its own for the field's response): 59 s on 4 vCPUs (AMD EPYC).", "phono3py and FourPhonon, phonon Boltzmann transport with three-phonon scattering and randomly sampled four-phonon processes, after a fit of force constants to given forces (4 atoms, 3,969 three-phonon q-points): 3.5 min on 16 vCPUs (AMD EPYC).", "Together these used 5.9 vCPU-hours."]}}